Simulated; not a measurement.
{"fragment": "IrCp(CO)2", "formula": "IrC7H5O2", "covered_by": "NH*, 9 in the cell, or 5.6 a nm²", "abbreviations": {"Cp": "cyclopentadienyl, C5H5"}, "face": "Ir(111)", "about": "Part of a network of reactions for the thermal atomic layer deposition of Ir on itself. The slab was cut from the crystal at rev-vdW-DF2's lattice (a = 3.859 Å), and is 11.1 Å thick, with its lowest 67% of atoms held. In rev-vdW-DF2's tests of this slab with Cl, CO and an adatom, a finer k-mesh than the energies' moved an energy of adsorption by up to 0.02 eV (1.0%), a wider cell (where the site was the same) by 0.05 eV (2.3%), and more held layers by 0.06 eV (2.9%), where the percentages are of those energies' mean size.", "method": "Plane-wave PAW DFT in our DFT code. rev-vdW-DF2 made the structures and vibrations, from starts that learned potentials proposed, and r²SCAN+rVV10, optB88-vdW and RPBE are single points on those structures. optB88-vdW is close kin to rev-vdW-DF2, so their agreement shows little. RPBE has no dispersion, so it binds large fragments too weakly, to the slab and to each other. A star marks what is adsorbed. Energies are electronic, with no zero-point energy unless they say so. PET-MAD ran with D3 dispersion. The slab is Ir150, with its lowest 100 atoms held, in a cell of 1.61 nm² by 32.5 Å, with a dipole correction. Its k-mesh is 2×2 shifted for structures and 3×3 shifted for energies, which are extrapolated from a Gaussian smearing of 0.2 eV. Each energy had a search for lower electronic states. rev-vdW-DF2's also tested for a magnet, and the other methods have spin only where it found one. In a bond or a structure the slab's atoms are marked (s) and the layer's (l), and z is from the slab's highest atom under the layer alone. Atoms count as bonded within 1.22 times the sum of their covalent radii plus 0.1 Å, and hollows of different stacking aren't told apart. Wavenumbers are with the slab held still, so by the reduced mass the stretch of a bond to one of its atoms is too low, by up to about half where that atom is much the lighter. The layer is held still too, so the stretch of a heavy atom's bond to one of its light atoms can be several times too low. The layer's copies are spectators, and whatever the equation names is added to them. Every structure has that same count, which stay whole on the slab but are arranged anew, and its energy is taken against the layer alone, as its own search arranged it, which needn't be the lowest way. What is added can squeeze the spectators into the rest of a small cell, which can cost more than on a wide face at this coverage. Only a metal atom that is added, bare or in a complex, may bond to spectators, and not if one of its ligands is their like. Any other bond to one counts as another species, and so as another step. Whether such a layer would form, or last at a process's temperature, isn't tested here.", "the_layer_alone_in_rev-vdW-DF2": {"copies_by_their_bonds": {"N to 3 Ir": 9}}, "known_errors": ["Against 9 binding energies of H, O and small molecules on Ru, Rh and Ir, derived from measurements, the mean absolute error was 0.33 eV (29% of the mean size) in rev-vdW-DF2, 0.49 (43%) in r²SCAN+rVV10, 0.33 (29%) in optB88-vdW and 0.29 (25%) in RPBE. In rev-vdW-DF2, all of them were too strong. RPBE's error is mostly that of NH₃ and two alkanes, which it binds too weakly or not at all. In rev-vdW-DF2, 7 differences between them of over 0.2 eV (0.61 on average) were 25% off, and 100% had the right sign. So rev-vdW-DF2 missed our pass mark (0.2 eV and 25%, with differences under 50% off and 85% right in sign). Trends between faces are barely tested. No measured case had a halogen, a precursor or a large ligand, or was on Mo or a compound.", "In all 26 whole reactions that were checked against tabulated enthalpies (of metal halides, carbonyls and RuO₄), all four methods put the way from the gaseous precursor to the film too far uphill, by a mean 1.6 to 1.9 eV a molecule (47% to 57% of the mean size). Their spread doesn't show this error, and how it's shared among the steps is unknown.", "That check is of clean faces. Among spectators only two values were checked, water's binding among O on Ru and CO's barrier to burning among O on Rh (with 0.44 of a layer, against the measured 0.5), and the mean absolute error was 0.18 eV (20% of the mean size) in rev-vdW-DF2, 0.33 (37%) in r²SCAN+rVV10, 0.18 (21%) in optB88-vdW and 0.27 (30%) in RPBE. These are too few for a pass.", "A lower arrangement may exist. A fragment that is no step's reactant has seldom had such a start.", "Of 161 random states and tops on covered faces, a search twice as long from another seed found one lower by over 0.1 eV for 29 (18%), by 1.12 eV at most, and only a higher one for 25. It found one for 1 of the 2 that had none.", "In 14 random cases with no spin in the narrower cells, VASP's r²SCAN+rVV10 gave the saddles' heights over their two ends within 0.008 eV of this program's on average (1.0% of their mean size), and 0.04 eV at worst."], "search": "The learned potential PET-MAD relaxed 56 starts, and then 32 changes to the lowest. The starts brought the free molecule down onto the layer or into a hole in it, or took its poses from the clean face, so a lower form may lie behind a barrier. Another learned potential relaxed the lowest again. DFT relaxed 6 of the proposed structures.", "reaction": "IrCp(CO)2(g) → IrCp(CO)2*", "its_energy_eV": {"covered": {"rev-vdW-DF2": -2.45, "r²SCAN+rVV10": -2.94, "optB88-vdW": -2.42, "RPBE": -0.34, "range": "2.60 eV, 128% of their mean size (0.52 eV without RPBE)", "signs": "agree"}, "clean": {"rev-vdW-DF2": -3.55, "r²SCAN+rVV10": -4.08, "optB88-vdW": -3.45, "RPBE": -1.36}}, "rise_from_the_clean_face_eV": {"rev-vdW-DF2": 1.11, "r²SCAN+rVV10": 1.15, "optB88-vdW": 1.03, "RPBE": 1.02, "range": "0.13 eV, 12% of their mean size (0.12 eV without RPBE)", "signs": "agree"}, "entrance": "PET-MAD pressed the molecule through the layer onto the slab and lifted it off in several ways, and DFT relaxed only the highest point of the lowest one or two, with the height of its centre held and springs that keep its bonds from stretching far, which can raise it. A point whose layer then moved by over 0.8 Å is passed over, so the easiest way in may be lower. It lay 3.1 Å from the slab, and at -0.49 eV against the free molecule in rev-vdW-DF2. So no clear barrier over the gas was seen, but the potential may hide one further in.", "in_rev-vdW-DF2": {"bonded": "Ir to 3 Ir; C to 1 Ir (×2)", "bonded_on_the_clean_face": "Ir to 3 Ir; C to 1 Ir (×5)", "bonds_to_the_slab_Å": {"Ir1–Ir(s)": [2.69, 2.75, 2.75], "C12–Ir(s)": [1.95], "C14–Ir(s)": [1.97]}, "own_bonds_Å": {"Ir1–C2": 2.26, "Ir1–C4": 2.28, "C2–C4": 1.43, "Ir1–C6": 2.35, "C4–C6": 1.43, "Ir1–C8": 2.34, "C6–C8": 1.43, "Ir1–C10": 2.27, "C2–C10": 1.43, "C8–C10": 1.43, "Ir1–C12": 2.07, "C12–O13": 1.2, "Ir1–C14": 2.04, "C14–O15": 1.2}, "bader_charge_e": -0.32, "bader_charges_e": {"Ir1": 0.46, "C2": -0.09, "C4": -0.09, "C6": -0.09, "C8": -0.1, "C10": -0.09, "C12": 0.79, "O13": -1.13, "C14": 0.77, "O15": -1.14}, "work_function_eV": {"the_layer_alone": 3.63, "with_it": 3.61}, "wavenumbers_cm-1": "50 67 70 81 102 106 115 119 228 248 251 276 288 412 436 447 498 510 539 542 603 756 799 800 811 814 877 885 991 997 1038 1050 1102 1246 1322 1329 1401 1406 1709 1738 3123 3136 3143 3146 3164", "to_the_nearest_spectators_Å": ["O15–H(l) 2.18", "H9–H(l) 2.27", "H7–H(l) 2.45"], "structure_Å": "Ir1 0.00 0.00 2.13; C2 0.06 -0.09 4.38; H3 0.10 0.84 4.94; C4 -1.13 -0.77 3.95; H5 -2.14 -0.43 4.14; C6 -0.75 -1.94 3.22; H7 -1.42 -2.62 2.72; C8 0.68 -1.97 3.18; H9 1.29 -2.70 2.64; C10 1.18 -0.83 3.88; H11 2.22 -0.56 4.00; C12 -1.41 1.50 1.93; O13 -1.93 2.16 2.78; C14 1.41 1.47 1.94; O15 1.91 2.13 2.80; Ir(s) 0.03 -1.30 -0.23; Ir(s) -1.37 1.11 0.02; Ir(s) 1.40 1.06 0.01; H(l) 3.92 2.62 2.12; H(l) 0.11 -4.57 2.14; H(l) -2.82 -4.55 2.15"}, "notes": ["IrCp(CO)2* is bound differently on the clean face (Ir to 3 Ir; C to 1 Ir (×5)), so the two faces' values are of unlike states."], "doubts": ["Some of these results are doubtful; see the notes after them."], "notes_on_the_results": {"doubts": ["IrCp(CO)2* on the clean face has a ring that lies on the slab, and holds its Ir by only one carbon, so it's well on the way to splitting."]}, "run_times": ["a search for a fragment's layers with the learned potential PET-MAD (200 atoms): 5,851 s on 16 vCPUs (AMD EPYC).", "anneals by molecular dynamics, and relaxations with a learned potential, and not DFT (168 atoms): 184 s on one shared H100.", "relaxations with a learned potential, and not DFT, 2 runs (168 to 183 atoms): 2 s each on one shared H100.", "rev-vdW-DF2 relaxation of a slab in our DFT code, 11 runs (168 to 183 atoms): 226 to 2,791 s each on 16 vCPUs (AMD EPYC, Intel Xeon).", "a run of our DFT code that needed more memory, 5 runs (168 to 183 atoms): 299 to 446 s each on 16 vCPUs (AMD EPYC, Intel Xeon).", "rev-vdW-DF2 single point on a slab in our DFT code, with a search for lower electronic states, 5 runs (168 to 183 atoms): 737 to 1,170 s each on 32 vCPUs (AMD EPYC).", "a search for a fragment's poses with the learned potential PET-MAD (165 atoms): 2,507 s on 16 vCPUs (AMD EPYC).", "a search for a fragment's poses among spectators with the learned potential PET-MAD (183 atoms): 1,821 s on 16 vCPUs (AMD EPYC).", "r²SCAN+rVV10 single point on a slab in our DFT code, with a search for lower electronic states, 4 runs (168 to 183 atoms): 865 to 1,236 s each on 16 vCPUs (AMD EPYC, Intel Xeon).", "optB88-vdW single point on a slab in our DFT code, with a search for lower electronic states, 4 runs (168 to 183 atoms): 313 to 340 s each on 16 vCPUs (AMD EPYC, Intel Xeon).", "RPBE single point on a slab in our DFT code, with a search for lower electronic states, 4 runs (168 to 183 atoms): 252 to 417 s each on 16 vCPUs (AMD EPYC, Intel Xeon).", "rev-vdW-DF2 single point on a slab in our DFT code, with a search for lower electronic states, 2 runs (168 atoms): 105 to 136 s each on 16 vCPUs (AMD EPYC, Intel Xeon).", "rev-vdW-DF2 force constants of an adsorbate by finite differences in our DFT code, 3 runs (183 atoms): 3,344 to 3,827 s each on 16 vCPUs (Intel Xeon).", "rev-vdW-DF2 relaxation with a molecule's height held in our DFT code, with the learned potential PET-MAD choosing the steps, 2 runs (183 atoms): 581 to 2,205 s each on 16 vCPUs (AMD EPYC, Intel Xeon)."]}